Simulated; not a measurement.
{"material": "amorphous SiO₂/largely crystalline HfO₂ with an oxide layer of 75% Al and 25% Eu", "family": "dipole layers between amorphous silica and largely crystalline hafnia", "design": {"dopant": "Eu", "codopant": "Al", "share": 75}, "added_cations_1e14_per_cm2": {"Al": 5.44, "Eu": 1.81}, "method": "Learned potentials made this structure. NEP89 quenched the two films, and PET-MAD relaxed them, and then, with every mass set to 25 u, melted the middle of the stack at 5000 K, held it at 3200 K for 4.5 ps, cooled it to 1400 K in 9 ps and then to 100 K, and relaxed it. r²SCAN in VASP at 420 eV (PAW, Γ point, dipole correction) then relaxed it for up to 12 steps, towards 0.12 eV/Å. Atoms tagged 0 stayed where the potentials put them, and those tagged 2 moved as one body. A threshold shift is the vacuum step of a blank, which is the same stack with a layer of HfO₂, less this stack's. The learned potential is poor for open 4f shells, so it melted Y in place of Eu, and only the DFT relaxation tells the two apart. There Eu is trivalent, with its 4f electrons held in the core, so their levels are left out of the gap. Our DFT code has no PAW file of Eu, Gd or Yb with 4f in the core, so VASP calculated these cells. The undoped ones are our DFT code's.", "check_against_measurements": "This method missed its check: for six elements, differences between mean shifts were 0.32 V off, where 0.25 was allowed and predicting no change gives 0.44. That supports a large change's direction, and not its size. The other quantities are unchecked. Measured with Al alone, in other stacks: +40 mV for each 10¹⁴/cm² (Suarez-Segovia et al., IEEE Electron Device Letters), and +0.12 V for 0.56 nm of its oxide (Zheng et al., IEEE Transactions on Electron Devices, 2022). No measured shift was compared for Eu.", "limits": "There is no silicon channel, gate metal or fixed charge, and the layer was put at the interface by hand. The potentials have no explicit long-range electrostatics. PET-MAD's energies favour large dipoles more than r²SCAN's do, so it probably exaggerates differences between layers. The slab's free faces can set its gap. The melt's height is fixed by an assumed volume for each oxide, which the added thickness mostly repeats.", "note": "This is one small glass. Its step scatters from glass to glass by 0.6 to 1.2 V, depending on the layer, so only the mean of many is a prediction. A state's shares are of its weight inside VASP's PAW spheres, and another division would give other shares.", "zero_of_the_shifts": "The blank only adds HfO₂ to HfO₂, which should shift nothing, yet its vacuum step lies 0.26 ± 0.05 V from that of the stack with no layer, for an unknown cause. So the zero of these shifts is unsure by about that much, and those from the blank were mostly more negative than the measured ones.", "threshold_shift_of_all_cells_V": {"mean": 0.061, "standard_error": 0.088, "cells": 125, "mean_from_the_stack_with_no_layer": 0.329}, "r2SCAN": {"vacuum_step_hafnia_less_silica_eV": -3.295, "slab_gap_eV": 2.618, "highest_filled_state_shares": {"Si": 0.01, "O": 0.98, "Hf": 0.0, "Eu": 0.0, "Al": 0.0}, "lowest_empty_state_shares": {"Si": 0.0, "O": 0.2, "Hf": 0.78, "Eu": 0.02, "Al": 0.0}, "threshold_shift_V": 1.899, "largest_force_left_eV_per_angstrom": 0.103, "dopants": {"Al": {"effective_coordination_number": 4.26, "oxygen_bond_angstrom": 1.799, "share_of_its_oxygens_on_Si": 0.5, "share_of_its_oxygens_on_Hf": 0.58}, "Eu": {"effective_coordination_number": 5.15, "oxygen_bond_angstrom": 2.291, "share_of_its_oxygens_on_Si": 0.09, "share_of_its_oxygens_on_Hf": 1.0}}, "Si_O_Si_bridges": 40, "oxygens_on_one_Si": 16, "O_O_bonds": 0}, "structure_from_the_learned_potentials": {"cell_angstrom": [10.5, 10.5, 28.0], "elements": "Si O O Si O O O O O O O O O O Si O O O O Si O Si O Si O O O Si O O Si O Si Si O O O O O Si O O Si Si Si Si Si O O O O O O Si Si O O O Si Si Si Si O O O O O O Si Si O O O O Hf O O Hf Hf O O Hf O O O O O Hf Hf O O Hf Hf O O Hf O O O O O Hf O O O Hf Hf Hf O O Hf O O O Hf O O O O O O O O Hf O Hf Hf Hf Hf O O O O O O O O Hf Hf Hf Hf O O O O O O Eu O O Al O Eu Al O O O O Al O Al Al Al O", "tags": "10011111001101001000000010101101100110010001010000011001001111001111100122122122222111111222112121112121222112121222112211221121211122121222111111111111111111111111", "positions_angstrom": [[5.515, 4.957, 9.602], [6.033, 1.217, 6.07], [3.886, 8.082, 8.386], [3.855, 4.961, 12.068], [3.626, 3.781, 13.148], [0.02, 5.138, 12.451], [10.304, 0.459, 9.385], [6.493, 3.66, 9.723], [4.447, 2.524, 7.797], [1.002, 2.716, 5.033], [3.833, 3.111, 15.638], [8.183, 1.712, 10.836], [8.086, 0.843, 7.756], [1.718, 7.801, 9.647], [3.244, 1.565, 8.326], [6.092, 9.52, 7.602], [0.366, 1.547, 11.74], [9.304, 9.105, 7.805], [6.905, 5.936, 5.799], [1.547, 9.244, 5.637], [5.449, 5.414, 8.049], [9.769, 4.477, 8.266], [0.288, 3.91, 7.166], [2.596, 6.413, 5.76], [6.536, 0.153, 12.186], [10.462, 9.365, 5.358], [7.935, 9.723, 9.915], [6.982, 0.121, 6.772], [1.937, 5.032, 14.912], [4.226, 4.532, 10.534], [2.14, 1.703, 5.648], [8.455, 4.195, 11.27], [5.326, 7.183, 11.512], [4.805, 9.402, 8.573], [7.857, 9.764, 5.704], [8.926, 3.213, 8.831], [7.456, 6.741, 14.554], [8.753, 5.523, 7.576], [1.642, 5.239, 5.162], [2.736, 3.621, 14.517], [5.622, 3.816, 5.897], [9.032, 7.354, 5.741], [8.516, 5.862, 6.012], [6.185, 10.296, 13.748], [4.952, 2.414, 6.246], [9.202, 1.121, 11.959], [9.152, 8.893, 6.17], [4.192, 6.049, 5.74], [2.104, 0.169, 5.096], [2.278, 7.878, 5.055], [9.487, 4.816, 5.151], [2.532, 1.9, 9.71], [2.232, 10.055, 10.866], [5.515, 5.344, 6.413], [2.284, 7.912, 8.137], [5.385, 9.59, 10.066], [2.138, 6.531, 7.315], [2.01, 1.713, 7.284], [8.959, 10.354, 8.784], [2.381, 8.482, 10.987], [9.549, 5.384, 11.178], [7.977, 3.172, 10.14], [3.814, 0.082, 8.164], [1.738, 9.137, 7.24], [10.244, 5.249, 9.669], [2.166, 8.755, 17.138], [5.93, 6.411, 10.22], [5.55, 1.02, 14.556], [6.731, 9.601, 10.96], [0.465, 4.179, 5.576], [3.65, 2.209, 5.298], [4.933, 9.766, 16.741], [7.35, 10.14, 22.9], [2.102, 3.129, 22.918], [6.943, 6.742, 16.407], [2.103, 10.134, 22.906], [4.546, 6.626, 22.967], [4.902, 8.705, 18.422], [5.975, 3.129, 21.426], [9.79, 3.133, 22.964], [7.35, 3.136, 22.894], [0.73, 10.134, 21.434], [9.792, 6.636, 22.958], [3.698, 3.452, 19.124], [5.003, 7.331, 16.548], [1.0, 2.727, 19.343], [6.467, 4.785, 17.012], [4.795, 3.644, 17.312], [9.314, 8.304, 18.448], [2.102, 6.636, 22.916], [4.546, 3.124, 22.962], [0.732, 3.135, 21.443], [3.741, 5.522, 19.394], [7.459, 8.581, 17.228], [10.115, 4.884, 21.148], [3.942, 8.632, 15.298], [2.138, 8.382, 20.954], [8.722, 10.39, 18.654], [8.757, 2.596, 18.639], [10.052, 8.866, 16.715], [7.387, 8.383, 20.949], [1.208, 6.372, 13.393], [10.113, 8.385, 21.142], [2.261, 7.581, 14.878], [2.142, 4.886, 20.961], [8.645, 8.384, 22.531], [3.394, 1.376, 22.539], [7.075, 1.266, 18.742], [5.55, 6.51, 19.33], [7.388, 4.892, 20.945], [2.923, 1.545, 18.987], [4.545, 10.126, 22.964], [3.404, 9.965, 19.135], [9.791, 10.134, 22.957], [8.641, 1.384, 22.528], [7.385, 1.385, 20.942], [9.164, 1.767, 13.447], [0.616, 10.382, 14.114], [10.114, 1.387, 21.144], [4.859, 1.377, 21.143], [6.05, 10.088, 19.341], [0.7, 10.03, 19.324], [4.864, 4.88, 21.151], [3.394, 8.376, 22.54], [3.18, 7.35, 18.856], [8.306, 10.209, 16.208], [8.642, 4.884, 22.531], [1.201, 10.228, 16.085], [5.976, 10.13, 21.432], [3.072, 0.021, 15.302], [3.466, 5.196, 17.442], [9.911, 7.713, 13.758], [2.138, 1.389, 20.954], [4.862, 8.378, 21.149], [8.547, 6.445, 17.901], [7.352, 6.635, 22.91], [9.326, 9.996, 12.054], [0.733, 6.635, 21.439], [5.981, 6.63, 21.437], [3.397, 4.877, 22.544], [10.311, 1.323, 18.464], [6.637, 8.162, 11.878], [1.613, 2.497, 14.372], [7.111, 1.127, 16.806], [5.118, 9.038, 13.831], [5.049, 5.996, 12.597], [0.607, 7.295, 18.906], [1.873, 6.603, 16.83], [1.74, 1.148, 17.457], [4.562, 1.639, 17.598], [1.248, 0.882, 10.306], [1.363, 8.167, 12.252], [7.864, 4.554, 18.78], [8.272, 7.323, 13.108], [9.987, 0.913, 16.464], [3.898, 7.949, 11.307], [6.215, 3.115, 19.221], [2.52, 5.837, 12.08], [0.419, 1.614, 13.581], [7.58, 9.747, 14.437], [4.521, 0.878, 15.96], [0.046, 9.158, 12.967], [1.984, 8.726, 19.029], [8.764, 6.744, 11.533]]}, "structure_after_r2SCAN": {"cell_angstrom": [10.5, 10.5, 28.0], "elements": "Si O O Si O O O O O O O O O O Si O O O O Si O Si O Si O O O Si O O Si O Si Si O O O O O Si O O Si Si Si Si Si O O O O O O Si Si O O O Si Si Si Si O O O O O O Si Si O O O O Hf O O Hf Hf O O Hf O O O O O Hf Hf O O Hf Hf O O Hf O O O O O Hf O O O Hf Hf Hf O O Hf O O O Hf O O O O O O O O Hf O Hf Hf Hf Hf O O O O O O O O Hf Hf Hf Hf O O O O O O Eu O O Al O Eu Al O O O O Al O Al Al Al O", "tags": "10011111001101001000000010101101100110010001010000011001001111001111100122122122222111111222112121112121222112121222112211221121211122121222111111111111111111111111", "positions_angstrom": [[5.514, 4.981, 9.595], [6.033, 1.217, 6.07], [3.886, 8.082, 8.386], [3.844, 4.991, 12.03], [3.613, 3.798, 13.105], [0.03, 5.155, 12.453], [10.303, 0.475, 9.389], [6.484, 3.689, 9.767], [4.447, 2.524, 7.797], [1.002, 2.716, 5.033], [3.836, 3.104, 15.581], [8.176, 1.727, 10.803], [8.086, 0.843, 7.756], [1.723, 7.808, 9.652], [3.244, 1.565, 8.326], [6.092, 9.52, 7.602], [0.349, 1.574, 11.706], [9.304, 9.105, 7.805], [6.905, 5.936, 5.799], [1.547, 9.244, 5.637], [5.449, 5.414, 8.049], [9.769, 4.477, 8.266], [0.288, 3.91, 7.166], [2.596, 6.413, 5.76], [6.551, 0.217, 12.102], [10.462, 9.365, 5.358], [7.946, 9.731, 9.896], [6.982, 0.121, 6.772], [1.969, 5.086, 14.865], [4.208, 4.562, 10.504], [2.14, 1.703, 5.648], [8.486, 4.198, 11.274], [5.326, 7.215, 11.502], [4.805, 9.402, 8.573], [7.857, 9.764, 5.704], [8.902, 3.226, 8.82], [7.438, 6.882, 14.426], [8.753, 5.523, 7.576], [1.642, 5.239, 5.162], [2.726, 3.658, 14.465], [5.622, 3.816, 5.897], [9.032, 7.354, 5.741], [8.516, 5.862, 6.012], [6.177, 10.445, 13.665], [4.952, 2.414, 6.246], [9.184, 1.132, 11.916], [9.152, 8.893, 6.17], [4.192, 6.049, 5.74], [2.104, 0.169, 5.096], [2.278, 7.878, 5.055], [9.487, 4.816, 5.151], [2.545, 1.921, 9.715], [2.229, 10.084, 10.853], [5.515, 5.344, 6.413], [2.284, 7.912, 8.137], [5.384, 9.565, 10.069], [2.138, 6.531, 7.315], [2.01, 1.713, 7.284], [8.97, 10.362, 8.767], [2.388, 8.513, 10.97], [9.582, 5.38, 11.15], [7.973, 3.196, 10.136], [3.814, 0.082, 8.164], [1.738, 9.137, 7.24], [10.29, 5.214, 9.662], [2.216, 8.938, 17.002], [5.927, 6.439, 10.218], [5.542, 1.204, 14.415], [6.744, 9.618, 10.925], [0.465, 4.179, 5.576], [3.65, 2.209, 5.298], [4.918, 10.005, 16.594], [7.447, 10.369, 22.716], [2.2, 3.358, 22.734], [6.982, 6.963, 16.264], [2.2, 10.362, 22.722], [4.643, 6.855, 22.783], [4.999, 8.947, 18.232], [6.072, 3.358, 21.242], [9.887, 3.362, 22.78], [7.447, 3.365, 22.71], [0.827, 10.363, 21.25], [9.889, 6.865, 22.774], [3.794, 3.655, 18.966], [5.065, 7.574, 16.447], [1.075, 2.968, 19.184], [6.536, 5.003, 16.852], [4.92, 3.798, 17.18], [9.367, 8.525, 18.292], [2.199, 6.865, 22.732], [4.643, 3.353, 22.778], [0.829, 3.364, 21.259], [3.892, 5.729, 19.195], [7.483, 8.818, 17.116], [10.212, 5.113, 20.964], [3.937, 8.803, 15.198], [2.236, 8.61, 20.77], [8.803, 10.606, 18.492], [8.85, 2.768, 18.467], [10.104, 9.082, 16.589], [7.484, 8.612, 20.765], [1.206, 6.422, 13.336], [10.21, 8.614, 20.958], [2.305, 7.672, 14.782], [2.239, 5.115, 20.777], [8.742, 8.613, 22.347], [3.491, 1.605, 22.355], [7.167, 1.476, 18.562], [5.68, 6.727, 19.165], [7.485, 5.12, 20.761], [3.038, 1.731, 18.824], [4.642, 10.355, 22.78], [3.488, 10.161, 18.983], [9.888, 10.363, 22.773], [8.738, 1.613, 22.344], [7.482, 1.614, 20.758], [9.14, 1.789, 13.408], [0.606, 10.446, 14.041], [10.211, 1.616, 20.96], [4.956, 1.606, 20.958], [6.135, 10.324, 19.18], [0.796, 10.244, 19.168], [4.961, 5.109, 20.967], [3.491, 8.605, 22.356], [3.254, 7.517, 18.707], [8.371, 10.42, 16.074], [8.739, 5.113, 22.347], [1.25, 10.418, 15.97], [6.073, 10.359, 21.248], [3.074, 0.183, 15.148], [3.646, 5.366, 17.253], [9.894, 7.746, 13.686], [2.235, 1.618, 20.77], [4.959, 8.607, 20.965], [8.658, 6.696, 17.655], [7.449, 6.864, 22.726], [9.306, 10.006, 12.034], [0.83, 6.864, 21.255], [6.078, 6.859, 21.252], [3.494, 5.106, 22.36], [10.408, 1.535, 18.319], [6.672, 8.182, 11.871], [1.574, 2.552, 14.362], [7.209, 1.363, 16.64], [5.114, 9.189, 13.746], [5.036, 6.02, 12.583], [0.657, 7.507, 18.809], [1.892, 6.696, 16.73], [1.837, 1.348, 17.331], [4.681, 1.804, 17.503], [1.252, 0.907, 10.28], [1.366, 8.196, 12.23], [8.02, 4.782, 18.584], [8.261, 7.39, 12.961], [10.069, 1.122, 16.341], [3.899, 7.984, 11.325], [6.302, 3.331, 19.039], [2.509, 5.863, 12.05], [0.394, 1.688, 13.518], [7.554, 9.913, 14.386], [4.473, 1.139, 15.789], [0.051, 9.19, 12.922], [2.072, 8.919, 18.871], [8.806, 6.761, 11.437]]}, "run_times": ["melt and quench of 2 cells with the learned potential PET-MAD, 64 runs (164 atoms): 3,118 to 6,490 s each on 4 vCPUs (AMD EPYC).", "r²SCAN relaxation in VASP, 128 runs (164 atoms): 824 to 10,440 s each on 16 vCPUs (AMD EPYC, Intel Xeon).", "HSE06 single point in VASP, 4 runs (164 atoms): 1,146 to 2,116 s each on 16 vCPUs (AMD EPYC)."]}